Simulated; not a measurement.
{"material": "amorphous Ba₀.₈Nb₀.₂O₁.₃ on Si", "family": "amorphous insulators on silicon, germanium and other cubic channels", "design": {"channel": "Si", "host": "Ba", "guest": "Nb", "share": 0.2, "nitrogen": 0}, "what": "one periodic stack of amorphous Ba₀.₈Nb₀.₂O₁.₃ and Si(001), with two interfaces", "formula": "Ba32Nb8O68Si88", "method": "A stack is periodic, with two abrupt interfaces on Si(001), and has no native oxide, interlayer, hydrogen or fixed charge. The insulator has just enough extra anions to take the electrons of the faces' cut bonds. The insulator was melted and quenched between the faces by the learned potential PET-MAD, with every mass set to 25 u, under restraints that keep the channel whole, its back bonds free of anions, the anions apart and the film unpolarised. Then r²SCAN relaxed it for up to about eight steps at one k-point, with the channel's inner planes held, and lined up the two sides by the potentials at their atoms. The insulator's edges are medians over 6 cells of the glass alone, which PET-MAD quenched and r²SCAN relaxed. They are from PBE0 with 1/ε∞ of exact exchange, in one snapshot of PET-MAD's zero-point and 300 K vibrations. The channel's edges are HSE06's at r²SCAN's lattice, with the valence edge raised as spin–orbit coupling raises r²SCAN's. The code is our DFT code, but for the channel's lattice and spin–orbit shift and the glass's ε∞, which are VASP's.", "check_against_measurements": {"summary": "This method failed its check, against internal photoemission from one group on 12 channels and photoemission from seven groups on silicon. Between channels, a change in the insulator's conduction edge over the channel's valence edge was 0.68 eV off (root mean square), where 0.5 was allowed and predicting no change gives 0.70. A change of insulator was 0.69 eV off for electrons, against 0.64, and 0.87 for holes, against 0.92. Without silica, both were about twice as far off as predicting no change. Against internal photoemission, the conduction edges of insulators other than silica lay 0.5 eV too low on silicon, on average, and 0.5 eV too high on germanium. Barriers for holes were 0.7 eV too high on average, and Al₂O₃'s and HfO₂'s on silicon 0.9 to 2.3 eV too high. Nine of the alloy channels weren't compared, SiGe among them. The channel's gap, which the barrier for electrons subtracts, is unchecked, as are the density, the permittivity and the bonds.", "properties": {}}, "caveats": ["The potential feels no long-range field, and it sets where the ions near the interface end up, and so the interface's dipole. Melting eight pairs again in r²SCAN moved their mean barriers by up to 0.7 eV, and the standard errors leave that out.", "A stack has a gap if r²SCAN gives it over 0.3 eV at its one k-point. The others are averaged in, and the mean is unsound if they are the majority.", "By our own rule, a cell is partly crystallised if its cations' strongest Bragg peak is over half a perfect crystal's. Glassy ones have 0.15 to 0.4 of it, and some lie between.", "The hybrid's gaps of these glasses can miss those of real films by about 2 eV either way. Silica's is 9.9 eV against a measured 8.9 (Afanas'ev and Stesmans, 2000)."], "this_stack": {"electron_barrier_ev": 0.588, "hole_barrier_ev": 2.907, "r2scan_gap_at_one_k_point_ev": 0.94}, "mean_of_all_stacks": {"electron_barrier_ev": 1.094, "hole_barrier_ev": 2.401, "percent_with_a_gap": 80.0}, "partly_crystallised": false, "strongest_bragg_peak_of_the_cations": 0.219, "mean_atom_of_the_channel_faces": {"bonds_to_insulator_anions": 2.062, "bonds_to_insulator_cations": 0.0, "bonds_along_the_face": 0.0, "share_with_under_four_bonds": 0.0}, "largest_force_left_ev_angstrom": 0.22, "quench_ps": 13.8, "structure_from_learned_potential": {"lattice_angstrom": [[10.88, 0.0, 0.0], [0.0, 10.88, 0.0], [0.0, 0.0, 35.023]], "sites_fractional": [["Si", 0.0174, 0.0155, 0.3883], ["Si", 0.2358, 0.2188, 0.3882], ["Si", 0.0149, 0.5185, 0.3855], ["Si", 0.2244, 0.7322, 0.3896], ["Si", 0.5247, 0.025, 0.3897], ["Si", 0.7335, 0.2409, 0.3866], ["Si", 0.5089, 0.5228, 0.3914], ["Si", 0.7202, 0.7356, 0.3894], ["Si", 0.1287, 0.3714, 0.3508], ["Si", 0.3784, 0.1209, 0.3492], ["Si", 0.1214, 0.8727, 0.3494], ["Si", 0.3711, 0.6278, 0.3509], ["Si", 0.6177, 0.3811, 0.3512], ["Si", 0.8756, 0.1265, 0.3499], ["Si", 0.6222, 0.8782, 0.3495], ["Si", 0.8691, 0.6297, 0.3506], ["Si", 0.0003, 0.2513, 0.311], ["Si", 0.2507, 0.9965, 0.3109], ["Si", 0.9966, 0.7498, 0.3106], ["Si", 0.2512, 0.4991, 0.3114], ["Si", 0.4992, 0.2519, 0.3111], ["Si", 0.7516, 0.9995, 0.3109], ["Si", 0.4969, 0.7515, 0.3111], ["Si", 0.7484, 0.4995, 0.3115], ["Si", 0.125, 0.125, 0.2718], ["Si", 0.375, 0.375, 0.2718], ["Si", 0.125, 0.625, 0.2718], ["Si", 0.375, 0.875, 0.2718], ["Si", 0.625, 0.125, 0.2718], ["Si", 0.875, 0.375, 0.2718], ["Si", 0.625, 0.625, 0.2718], ["Si", 0.875, 0.875, 0.2718], ["Si", 0.0, 0.0, 0.233], ["Si", 0.25, 0.25, 0.233], ["Si", 0.0, 0.5, 0.233], ["Si", 0.25, 0.75, 0.233], ["Si", 0.5, 0.0, 0.233], ["Si", 0.75, 0.25, 0.233], ["Si", 0.5, 0.5, 0.233], ["Si", 0.75, 0.75, 0.233], ["Si", 0.125, 0.375, 0.1942], ["Si", 0.375, 0.125, 0.1942], ["Si", 0.125, 0.875, 0.1942], ["Si", 0.375, 0.625, 0.1942], ["Si", 0.625, 0.375, 0.1942], ["Si", 0.875, 0.125, 0.1942], ["Si", 0.625, 0.875, 0.1942], ["Si", 0.875, 0.625, 0.1942], ["Si", 0.0, 0.25, 0.1553], ["Si", 0.25, 0.0, 0.1553], ["Si", 0.0, 0.75, 0.1553], ["Si", 0.25, 0.5, 0.1553], ["Si", 0.5, 0.25, 0.1553], ["Si", 0.75, 0.0, 0.1553], ["Si", 0.5, 0.75, 0.1553], ["Si", 0.75, 0.5, 0.1553], ["Si", 0.125, 0.125, 0.1165], ["Si", 0.375, 0.375, 0.1165], ["Si", 0.125, 0.625, 0.1165], ["Si", 0.375, 0.875, 0.1165], ["Si", 0.625, 0.125, 0.1165], ["Si", 0.875, 0.375, 0.1165], ["Si", 0.625, 0.625, 0.1165], ["Si", 0.875, 0.875, 0.1165], ["Si", 0.9948, 0.002, 0.0748], ["Si", 0.2521, 0.2502, 0.0779], ["Si", 0.9998, 0.5004, 0.0773], ["Si", 0.2498, 0.7518, 0.0771], ["Si", 0.5027, 0.9954, 0.0774], ["Si", 0.7546, 0.2475, 0.0764], ["Si", 0.498, 0.499, 0.0769], ["Si", 0.7478, 0.7544, 0.0781], ["Si", 0.1325, 0.3802, 0.0387], ["Si", 0.3747, 0.1197, 0.0398], ["Si", 0.1277, 0.8784, 0.0373], ["Si", 0.3724, 0.6263, 0.0375], ["Si", 0.626, 0.3707, 0.0391], ["Si", 0.8731, 0.129, 0.0317], ["Si", 0.6275, 0.8749, 0.0382], ["Si", 0.8761, 0.6328, 0.0398], ["Si", 0.0371, 0.238, 0.9991], ["Si", 0.2414, 0.0142, 0.9975], ["Si", 0.0172, 0.7413, 0.999], ["Si", 0.229, 0.5253, 0.9978], ["Si", 0.5088, 0.2322, 0.0021], ["Si", 0.7457, 0.0939, 0.9752], ["Si", 0.5168, 0.7324, 0.0007], ["Si", 0.7322, 0.5211, 0.0042], ["Nb", 0.3676, 0.1608, 0.6942], ["O", 0.0588, 0.6771, 0.6959], ["O", 0.0799, 0.6139, 0.8712], ["Ba", 0.3367, 0.0066, 0.5623], ["O", 0.0751, 0.0235, 0.7954], ["O", 0.7553, 0.7957, 0.43], ["O", 0.5576, 0.5875, 0.5197], ["O", 0.7692, 0.4863, 0.6192], ["O", 0.4963, 0.2698, 0.7058], ["O", 0.6342, 0.8235, 0.8739], ["Nb", 0.9943, 0.5916, 0.7372], ["Ba", 0.7635, 0.0322, 0.4584], ["O", 0.1255, 0.3127, 0.591], ["O", 0.106, 0.1561, 0.8722], ["Ba", 0.9334, 0.7465, 0.8437], ["O", 0.4015, 0.6669, 0.8633], ["Ba", 0.1523, 0.8735, 0.7355], ["Ba", 0.2329, 0.5679, 0.8149], ["O", 0.4885, 0.975, 0.4312], ["O", 0.7914, 0.2852, 0.4272], ["O", 0.8624, 0.5387, 0.4949], ["O", 0.489, 0.1977, 0.8815], ["Ba", 0.8838, 0.3546, 0.6686], ["O", 0.9672, 0.4723, 0.4271], ["Ba", 0.5263, 0.3843, 0.4969], ["Ba", 0.202, 0.4357, 0.4585], ["O", 0.4531, 0.2946, 0.9643], ["O", 0.9783, 0.7841, 0.9559], ["O", 0.8366, 0.5465, 0.7228], ["Ba", 0.2512, 0.7313, 0.921], ["O", 0.4131, 0.3703, 0.5783], ["O", 0.6475, 0.9023, 0.6968], ["Ba", 0.4326, 0.8428, 0.6535], ["O", 0.0874, 0.4536, 0.7466], ["O", 0.7994, 0.2658, 0.7301], ["Ba", 0.5721, 0.3414, 0.6318], ["O", 0.3676, 0.0123, 0.7214], ["O", 0.9892, 0.0527, 0.6889], ["Ba", 0.1258, 0.0986, 0.6342], ["O", 0.2909, 0.2485, 0.4295], ["Ba", 0.9635, 0.7381, 0.4598], ["O", 0.9474, 0.0681, 0.5772], ["Ba", 0.4032, 0.6634, 0.5661], ["O", 0.4506, 0.4908, 0.4324], ["Nb", 0.1568, 0.0322, 0.8413], ["Nb", 0.9665, 0.923, 0.5498], ["Ba", 0.6405, 0.3557, 0.9218], ["O", 0.2855, 0.2225, 0.5226], ["O", 0.759, 0.2105, 0.629], ["Ba", 0.8836, 0.2953, 0.5681], ["O", 0.008, 0.6995, 0.7787], ["O", 0.6196, 0.6199, 0.9933], ["Ba", 0.118, 0.6968, 0.6233], ["O", 0.3899, 0.1198, 0.6435], ["O", 0.1198, 0.6314, 0.9889], ["Ba", 0.0215, 0.2024, 0.744], ["O", 0.973, 0.9644, 0.4291], ["O", 0.7508, 0.9653, 0.9519], ["O", 0.5466, 0.2244, 0.797], ["O", 0.0298, 0.2865, 0.9553], ["Ba", 0.5085, 0.7795, 0.753], ["Ba", 0.2626, 0.2717, 0.9261], ["Ba", 0.6534, 0.097, 0.7381], ["O", 0.2814, 0.9774, 0.9541], ["Nb", 0.5721, 0.6738, 0.8568], ["O", 0.1364, 0.1231, 0.9892], ["O", 0.5889, 0.7586, 0.6071], ["O", 0.935, 0.7998, 0.5853], ["O", 0.612, 0.6449, 0.806], ["O", 0.752, 0.3036, 0.5035], ["Ba", 0.8016, 0.9942, 0.6452], ["O", 0.5441, 0.5915, 0.712], ["Ba", 0.9872, 0.0371, 0.931], ["O", 0.2171, 0.2391, 0.6968], ["Ba", 0.7424, 0.7378, 0.9404], ["O", 0.7912, 0.1938, 0.9443], ["O", 0.4815, 0.7735, 0.9575], ["Ba", 0.6458, 0.4365, 0.7564], ["O", 0.3294, 0.0555, 0.8293], ["Nb", 0.4259, 0.2084, 0.8328], ["O", 0.7899, 0.4944, 0.9623], ["O", 0.8485, 0.8914, 0.5121], ["Ba", 0.0012, 0.5001, 0.9307], ["Ba", 0.5134, 0.9835, 0.9242], ["O", 0.3234, 0.6322, 0.642], ["O", 0.6329, 0.1313, 0.3987], ["Ba", 0.743, 0.6509, 0.5607], ["Ba", 0.2618, 0.007, 0.4638], ["O", 0.2632, 0.7847, 0.4306], ["O", 0.294, 0.701, 0.7538], ["O", 0.5989, 0.12, 0.9846], ["O", 0.6193, 0.626, 0.3994], ["Nb", 0.2574, 0.347, 0.5578], ["O", 0.0063, 0.3162, 0.4916], ["O", 0.3261, 0.3418, 0.8325], ["O", 0.398, 0.8627, 0.5172], ["O", 0.6668, 0.5669, 0.8856], ["Ba", 0.3186, 0.5221, 0.7022], ["Ba", 0.7056, 0.6728, 0.6674], ["O", 0.1198, 0.6222, 0.4004], ["O", 0.2374, 0.491, 0.53], ["O", 0.1111, 0.8973, 0.8697], ["O", 0.1146, 0.9172, 0.5242], ["Nb", 0.8697, 0.3853, 0.4721], ["Ba", 0.4962, 0.7454, 0.4646], ["O", 0.2274, 0.8953, 0.6164], ["O", 0.252, 0.4892, 0.9533], ["O", 0.1292, 0.1139, 0.3975]]}, "structure_after_r2scan": {"lattice_angstrom": [[10.88, 0.0, 0.0], [0.0, 10.88, 0.0], [0.0, 0.0, 35.023]], "sites_fractional": [["Si", 0.0169, 0.0169, 0.3881], ["Si", 0.2333, 0.2247, 0.3896], ["Si", 0.0188, 0.5146, 0.3865], ["Si", 0.2284, 0.7259, 0.3886], ["Si", 0.527, 0.0247, 0.3887], ["Si", 0.7343, 0.2412, 0.3867], ["Si", 0.5098, 0.5244, 0.3901], ["Si", 0.7217, 0.7365, 0.3887], ["Si", 0.129, 0.3719, 0.3504], ["Si", 0.3766, 0.124, 0.3506], ["Si", 0.1233, 0.8729, 0.3502], ["Si", 0.3723, 0.6258, 0.3493], ["Si", 0.6191, 0.3807, 0.3513], ["Si", 0.8753, 0.1272, 0.3499], ["Si", 0.6238, 0.8785, 0.3488], ["Si", 0.8718, 0.6272, 0.3517], ["Si", 0.0007, 0.251, 0.3108], ["Si", 0.2514, 0.9978, 0.3113], ["Si", 0.9976, 0.7495, 0.3111], ["Si", 0.2507, 0.4982, 0.3106], ["Si", 0.4993, 0.2515, 0.3113], ["Si", 0.7522, 0.0004, 0.3104], ["Si", 0.498, 0.7518, 0.3105], ["Si", 0.7493, 0.5002, 0.3116], ["Si", 0.125, 0.125, 0.2718], ["Si", 0.375, 0.375, 0.2718], ["Si", 0.125, 0.625, 0.2718], ["Si", 0.375, 0.875, 0.2718], ["Si", 0.625, 0.125, 0.2718], ["Si", 0.875, 0.375, 0.2718], ["Si", 0.625, 0.625, 0.2718], ["Si", 0.875, 0.875, 0.2718], ["Si", 0.0, 0.0, 0.233], ["Si", 0.25, 0.25, 0.233], ["Si", 0.0, 0.5, 0.233], ["Si", 0.25, 0.75, 0.233], ["Si", 0.5, 0.0, 0.233], ["Si", 0.75, 0.25, 0.233], ["Si", 0.5, 0.5, 0.233], ["Si", 0.75, 0.75, 0.233], ["Si", 0.125, 0.375, 0.1942], ["Si", 0.375, 0.125, 0.1942], ["Si", 0.125, 0.875, 0.1942], ["Si", 0.375, 0.625, 0.1942], ["Si", 0.625, 0.375, 0.1942], ["Si", 0.875, 0.125, 0.1942], ["Si", 0.625, 0.875, 0.1942], ["Si", 0.875, 0.625, 0.1942], ["Si", 0.0, 0.25, 0.1553], ["Si", 0.25, 0.0, 0.1553], ["Si", 0.0, 0.75, 0.1553], ["Si", 0.25, 0.5, 0.1553], ["Si", 0.5, 0.25, 0.1553], ["Si", 0.75, 0.0, 0.1553], ["Si", 0.5, 0.75, 0.1553], ["Si", 0.75, 0.5, 0.1553], ["Si", 0.125, 0.125, 0.1165], ["Si", 0.375, 0.375, 0.1165], ["Si", 0.125, 0.625, 0.1165], ["Si", 0.375, 0.875, 0.1165], ["Si", 0.625, 0.125, 0.1165], ["Si", 0.875, 0.375, 0.1165], ["Si", 0.625, 0.625, 0.1165], ["Si", 0.875, 0.875, 0.1165], ["Si", 0.9947, 0.0022, 0.0748], ["Si", 0.2531, 0.2492, 0.0781], ["Si", 1.0, 0.5006, 0.0777], ["Si", 0.2497, 0.7506, 0.0778], ["Si", 0.5071, 0.9919, 0.0773], ["Si", 0.7549, 0.2476, 0.0765], ["Si", 0.4974, 0.4997, 0.0773], ["Si", 0.7454, 0.7555, 0.0785], ["Si", 0.133, 0.3805, 0.0396], ["Si", 0.3785, 0.1193, 0.0408], ["Si", 0.1289, 0.8773, 0.0382], ["Si", 0.3726, 0.6275, 0.038], ["Si", 0.6266, 0.3727, 0.0399], ["Si", 0.8729, 0.1296, 0.0317], ["Si", 0.6401, 0.8838, 0.0365], ["Si", 0.8764, 0.6342, 0.041], ["Si", 0.0372, 0.2375, 0.0007], ["Si", 0.2435, 0.0142, 0.9991], ["Si", 0.0177, 0.7404, 0.0], ["Si", 0.2292, 0.5249, 0.9993], ["Si", 0.5117, 0.2334, 0.003], ["Si", 0.7495, 0.1035, 0.9744], ["Si", 0.5189, 0.7387, 0.0037], ["Si", 0.7317, 0.5249, 0.0054], ["Nb", 0.3822, 0.1645, 0.6969], ["O", 0.0634, 0.6653, 0.6951], ["O", 0.0911, 0.6001, 0.8726], ["Ba", 0.299, 0.0263, 0.5506], ["O", 0.0892, 0.0111, 0.7956], ["O", 0.754, 0.7972, 0.4298], ["O", 0.5468, 0.5825, 0.5195], ["O", 0.7699, 0.4678, 0.6189], ["O", 0.5183, 0.2623, 0.7086], ["O", 0.6198, 0.8279, 0.8756], ["Nb", 0.9983, 0.5848, 0.7371], ["Ba", 0.7614, 0.0279, 0.4579], ["O", 0.1189, 0.3225, 0.597], ["O", 0.117, 0.1486, 0.8711], ["Ba", 0.9477, 0.7352, 0.8456], ["O", 0.4181, 0.6362, 0.8661], ["Ba", 0.1705, 0.8574, 0.7324], ["Ba", 0.2428, 0.5505, 0.8154], ["O", 0.4924, 0.9723, 0.4305], ["O", 0.7891, 0.2868, 0.4279], ["O", 0.8414, 0.5415, 0.4899], ["O", 0.4825, 0.211, 0.8815], ["Ba", 0.895, 0.344, 0.6686], ["O", 0.9782, 0.4637, 0.4286], ["Ba", 0.5332, 0.3807, 0.4913], ["Ba", 0.2059, 0.4387, 0.4666], ["O", 0.455, 0.2951, 0.9651], ["O", 0.9764, 0.7857, 0.9573], ["O", 0.8421, 0.5366, 0.7226], ["Ba", 0.265, 0.7193, 0.922], ["O", 0.38, 0.4319, 0.6025], ["O", 0.6644, 0.8921, 0.6933], ["Ba", 0.4593, 0.8821, 0.6469], ["O", 0.0922, 0.4487, 0.7482], ["O", 0.8191, 0.255, 0.7317], ["Ba", 0.5815, 0.3252, 0.6322], ["O", 0.3831, 0.0113, 0.7207], ["O", 0.0169, 0.0384, 0.6897], ["Ba", 0.1441, 0.1039, 0.6349], ["O", 0.2828, 0.2547, 0.432], ["Ba", 0.9629, 0.7382, 0.4582], ["O", 0.9692, 0.0595, 0.5741], ["Ba", 0.411, 0.6927, 0.5637], ["O", 0.4521, 0.4941, 0.4316], ["Nb", 0.1689, 0.0213, 0.8418], ["Nb", 0.9685, 0.9096, 0.5485], ["Ba", 0.6359, 0.3684, 0.9223], ["O", 0.3168, 0.2904, 0.531], ["O", 0.7736, 0.1898, 0.6312], ["Ba", 0.8892, 0.2829, 0.5679], ["O", 0.008, 0.6938, 0.7781], ["O", 0.6188, 0.6232, 0.9947], ["Ba", 0.1436, 0.7076, 0.6234], ["O", 0.3993, 0.1335, 0.6454], ["O", 0.1189, 0.6298, 0.9892], ["Ba", 0.041, 0.1947, 0.7459], ["O", 0.9743, 0.9642, 0.4293], ["O", 0.7587, 0.9787, 0.9487], ["O", 0.5732, 0.193, 0.7997], ["O", 0.0332, 0.281, 0.9561], ["Ba", 0.5147, 0.7657, 0.7482], ["Ba", 0.2646, 0.2674, 0.9287], ["Ba", 0.6753, 0.0845, 0.7375], ["O", 0.2809, 0.9817, 0.9551], ["Nb", 0.5828, 0.6734, 0.8566], ["O", 0.136, 0.1209, 0.9922], ["O", 0.6017, 0.7451, 0.6049], ["O", 0.9419, 0.7921, 0.5863], ["O", 0.6204, 0.6547, 0.8053], ["O", 0.7565, 0.2985, 0.5044], ["Ba", 0.8295, 0.975, 0.6456], ["O", 0.5539, 0.5656, 0.713], ["Ba", 0.9958, 0.0319, 0.932], ["O", 0.2335, 0.2445, 0.7009], ["Ba", 0.7406, 0.7486, 0.9428], ["O", 0.7869, 0.211, 0.9449], ["O", 0.4826, 0.7808, 0.9602], ["Ba", 0.6576, 0.4228, 0.7577], ["O", 0.3431, 0.0405, 0.8323], ["Nb", 0.4389, 0.1944, 0.8308], ["O", 0.7876, 0.4993, 0.9632], ["O", 0.8404, 0.8852, 0.5142], ["Ba", 0.997, 0.4931, 0.9322], ["Ba", 0.5125, 0.9906, 0.9258], ["O", 0.3249, 0.7124, 0.6653], ["O", 0.6336, 0.1318, 0.3992], ["Ba", 0.7483, 0.6382, 0.5596], ["Ba", 0.2637, 0.9877, 0.4542], ["O", 0.2758, 0.7714, 0.4298], ["O", 0.3036, 0.6853, 0.7594], ["O", 0.6021, 0.1223, 0.9854], ["O", 0.6185, 0.6291, 0.399], ["Nb", 0.2538, 0.3902, 0.57], ["O", 0.0078, 0.3329, 0.4969], ["O", 0.3432, 0.3236, 0.8179], ["O", 0.4018, 0.8811, 0.5138], ["O", 0.6951, 0.5771, 0.8835], ["Ba", 0.3227, 0.5258, 0.7032], ["Ba", 0.7041, 0.6565, 0.6658], ["O", 0.1218, 0.6205, 0.4011], ["O", 0.2119, 0.5358, 0.5466], ["O", 0.1225, 0.8887, 0.8713], ["O", 0.1071, 0.8935, 0.5185], ["Nb", 0.8698, 0.3851, 0.4723], ["Ba", 0.5054, 0.7428, 0.4632], ["O", 0.2406, 0.9089, 0.6071], ["O", 0.2552, 0.4874, 0.9549], ["O", 0.1265, 0.1181, 0.398]]}, "definitions": "The barrier for holes is the channel's valence edge less the insulator's, and that for electrons is the insulator's conduction edge less the channel's. By our own rule, the glass's valence edge passes over one filled level for every 20 anions, which in oxides usually puts it 0.2 to 0.7 eV under the highest, and with nitrogen can put it further. Its conduction edge passes over up to as many empty levels that are spread over fewer than ten atoms.", "run_times": ["r²SCAN and HSE06 on the channel's crystal in our DFT code (8 atoms): 26 s on 16 vCPUs (Intel Xeon).", "melt, quench and vibrations of the glass with PET-MAD, 6 runs (92 atoms): 1,132 to 1,307 s each on 4 vCPUs (Intel Xeon).", "r²SCAN relaxation of the glass in our DFT code, 6 runs (92 atoms): 484 to 1,802 s each on 16 vCPUs (Intel Xeon).", "levels of the glass in our DFT code, once with HSE06 and twice with dielectric-dependent PBE0, 6 runs (92 atoms): 371 to 509 s each on 16 vCPUs (Intel Xeon).", "melt and quench of the insulator on the channel with PET-MAD, 10 runs (196 atoms): 357 to 986 s each on 16 vCPUs (AMD EPYC, Intel Xeon).", "r²SCAN relaxation of the stack in our DFT code, 10 runs (196 atoms): 131 to 305 s each on 16 vCPUs (Intel Xeon)."]}